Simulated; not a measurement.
{"formula": "Y6Zn5Sn", "space_group": "Immm", "property": "orbital make-up of the electronic states", "method": {"name": "r²SCAN, with Löwdin's projections of the states", "program": "our DFT code", "known_error": "In our tests on 61 crystals, our DFT code and VASP agreed within 0.05 eV on a centre and 1 point on a share nine times in ten, but another choice of orbitals often changes a share by 10 to 60% of itself, and typically moves a centre by 0.1 eV, or by 0.3 for an early metal's d and 0.7 for a metal's p."}, "notes": ["Our DFT code projects the states on free atoms' orbitals, made orthogonal by Löwdin's method, and our own script averages over energy, so counts and shares are approximate.", "A shell's centre is the mean energy of the middle 80% of its filled states, over all its element's atoms, and its marks are the means around their 10% and 90% points. Its count includes its share of the bonds, so a formally empty shell has one too.", "In our tests against measurement (in arXiv:1505.05245 and arXiv:2007.11150), r²SCAN put the d states of Zn and Cd 1.6 to 3.2 eV too high.", "Energies are from the Fermi level, and states are counted down to −17 eV. A shell may have gaps between its marks, so its centre is a mean and needn't be a level. Weight in a distant band can pull a mark far out, and the centre too.", "Densities of states are of both spins, and are converged to about 5%, except beside narrow peaks and in dips. Those at the Fermi level are averaged over about 0.1 eV, so beside a steep edge they take in its tail.", "The rest of the states lies in shells that aren't named, such as most elements' outer s, or in no orbital, as between the atoms. Most metals' empty p shells aren't projected on, so their neighbours' counts and shares take in part of that weight.", "The d shell of Y is wide enough to take in part of the neighbours' states, so its weight in the filled states and at the Fermi level can be too high.", "These states are calculated without spin–orbit coupling, which would split Sn 5p."], "structure": {"cell": {"a": 5.09, "b": 7.192, "c": 15.3}, "sites": [["Y", "4g", 0, 0.24, 0], ["Y", "8l", 0, 0.2548, 0.3297], ["Zn", "2b", 0, 0.5, 0.5], ["Zn", "4i", 0, 0, 0.1679], ["Zn", "4j", 0.5, 0, 0.3291], ["Sn", "2c", 0.5, 0.5, 0]], "relaxed_in": "r²SCAN", "starting_structure": "a calculated one from the Alexandria database"}, "values": {"filled_shells": {"Y 4d": {"electrons_per_atom": 2.4, "centre_eV": -1.79, "lower_mark_eV": -5.0, "upper_mark_eV": -0.2}, "Zn 3d": {"electrons_per_atom": 9.9, "centre_eV": -7.21, "lower_mark_eV": -7.3, "upper_mark_eV": -7.1}, "Sn 5s": {"electrons_per_atom": 1.4, "centre_eV": -7.8, "lower_mark_eV": -8.4, "upper_mark_eV": -5.0}, "Sn 5p": {"electrons_per_atom": 3.3, "centre_eV": -2.37, "lower_mark_eV": -4.6, "upper_mark_eV": -0.9}}, "states_at_the_fermi_level_per_eV_per_atom": 0.78, "mean_states_per_eV_per_atom_in_ranges_from_the_fermi_level": {"−1.5 to 0 eV": 0.63, "−0.3 to 0 eV": 0.73, "0 to 0.3 eV": 0.66, "0 to 1.5 eV": 0.74}, "shares_at_the_fermi_level_percent": {"Y 4d": 83, "Sn 5p": 1, "Zn 3d": 1, "the rest": 14}, "states_at_the_fermi_level_per_eV_per_atom_of_its_element": {"Y 4d": 1.3, "Zn 3d": 0.021, "Sn 5s": 0.023, "Sn 5p": 0.13}}, "ground_state": {"method": "r²SCAN", "program": "our DFT code", "energy_above_hull_meV_per_atom": 45, "magnetic_order": "none"}, "notes_on_the_results": {"notes": ["Within 1.5 eV of the Fermi level the density of states, per eV and atom and averaged over about 0.1 eV, is highest (1.37) at +1.40 eV. Within 1.5 eV of the Fermi level it is lowest (0.27) at +0.75 eV."]}, "run_times": {"this_property": ["Our DFT code, r²SCAN single point with density of states (12 atoms, 8×8×8 k-mesh, 14×14×14 k-mesh for the density of states): 65 s on 16 vCPUs (AMD EPYC)."]}}